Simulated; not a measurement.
{"formula": "Ga2AsP", "space_group": "R3m", "property": "phonon spectrum", "method": {"name": "harmonic phonons by finite displacements in r²SCAN", "program": "The DFT code for the forces and phonopy 4.13 for the interpolation, with our own scripts for the force constants and sums", "known_error": "In our tests of r²SCAN on insulators without moments, the highest optical frequency at Γ, without any longitudinal shift, was typically 1.3% from the measured one (91 crystals) and the entropy at 298 K 1.2% (62), with nine in ten within about 6 and 4%, but one soft polar mode was 30% too low."}, "notes": ["The force constants are from frozen waves at 8 distinct wavevectors, on a superlattice that is at least 15 Å across.", "The LO–TO splitting is from Born charges and ε∞ found by perturbation theory with r²SCAN.", "The optical frequencies at Γ are without the shift of the longitudinal modes.", "The sums over the modes are given whether or not the crystal survives to each temperature, and leave out anharmonicity and thermal expansion.", "An instability between the calculated wavevectors could be missed, as could a weak one to a uniform strain.", "The Debye temperature is that of a Debye spectrum with the same mean frequency, and can lie far from the usual one, which rests on the sound waves.", "The dispersion's lines are in the reciprocal axes of the conventional cell, and run from Γ up to the wave that doubles the primitive cell. A point with * is interpolated, which is least sure for the lowest branches, and can make a real mode imaginary. At ζ = 0 the longitudinal modes have their shift for that direction.", "Wavevectors q are in the reciprocal axes of the conventional cell.", "The remaining notes are on the crystal's structure and ground state.", "The gap in r²SCAN is typically 20 to 30% too narrow, by our tests."], "caution": "The crystal's structure or ground state is in some doubt; see the notes after the results.", "values": {"has_imaginary_modes": false, "highest_frequency_cm-1": 378, "optical_frequencies_at_gamma_cm-1": [74, 74, 226, 254, 273, 273, 342, 342, 356], "highest_longitudinal_frequency_at_gamma_cm-1": 378, "frequencies_at_zone_boundary_cm-1": {"q = (0, 0, 3/2)": [55, 55, 67, 67, 136, 155, 271, 271, 280, 340, 340, 377], "q = (0, 1/2, 1)": [68, 73, 94, 100, 221, 243, 248, 257, 267, 338, 347, 352], "q = (1/2, 0, 1/2)": [79, 103, 114, 124, 196, 199, 249, 259, 265, 336, 351, 360]}, "dispersion_cm-1": {"(ζ, 0, 0)": {"ζ = 0": [0, 0, 0, 74, 74, 226, 254, 273, 280, 342, 356, 364], "ζ = 3/8*": [73, 90, 103, 122, 178, 218, 239, 265, 268, 337, 349, 362], "ζ = 3/4": [75, 81, 94, 118, 150, 179, 254, 265, 277, 337, 347, 371], "ζ = 9/8*": [49, 71, 79, 92, 112, 179, 268, 270, 275, 340, 347, 372], "ζ = 3/2": [68, 73, 94, 100, 221, 243, 248, 257, 267, 338, 347, 352]}, "(ζ, ζ, 0)": {"ζ = 0": [0, 0, 0, 74, 74, 226, 254, 273, 280, 342, 356, 364], "ζ = 1/6*": [64, 91, 108, 121, 143, 204, 239, 267, 274, 337, 350, 366], "ζ = 1/4": [85, 111, 117, 136, 177, 209, 232, 256, 274, 326, 355, 364], "ζ = 1/3*": [94, 107, 115, 136, 197, 209, 231, 250, 277, 320, 353, 368], "ζ = 1/2": [68, 73, 94, 100, 221, 243, 248, 257, 267, 338, 347, 352]}, "(0, 0, ζ)": {"ζ = 0": [0, 0, 0, 74, 74, 226, 262, 273, 273, 342, 342, 378], "ζ = 3/8*": [18, 18, 39, 74, 74, 218, 266, 273, 273, 342, 342, 378], "ζ = 3/4*": [34, 34, 73, 73, 77, 199, 272, 272, 273, 341, 341, 377], "ζ = 9/8*": [48, 48, 70, 70, 112, 176, 271, 271, 278, 341, 341, 377], "ζ = 3/2": [55, 55, 67, 67, 136, 155, 271, 271, 280, 340, 340, 377]}}, "density_of_states": {"bin_width_cm-1": 20, "percent_of_modes": [0, 0, 1, 6, 11, 12, 4, 1, 2, 5, 6, 3, 8, 14, 0, 0, 8, 10, 7]}, "mean_frequency_cm-1": 215, "mean_frequency_by_element_cm-1": {"Ga": 179, "As": 194, "P": 309}, "debye_temperature_of_the_mean_frequency_K": 413, "widest_gap_cm-1": 39, "branch_groups": [{"branches": 9, "range_cm-1": [0, 281], "kinetic_energy_percent": {"Ga": 61, "As": 33}}, {"branches": 3, "range_cm-1": [320, 378], "kinetic_energy_percent": {"P": 82, "Ga": 18}}], "zero_point_energy_meV_per_atom": 40.0, "vibrational_free_energy_meV_per_atom": {"50 K": 40, "100 K": 37, "200 K": 21, "298 K": -4, "600 K": -123, "1000 K": -339}, "vibrational_entropy_J_per_K_mol_atoms": {"50 K": 2.7, "100 K": 8.8, "200 K": 20.3, "298 K": 28.8, "600 K": 45.3, "1000 K": 57.8}, "isochoric_heat_capacity_J_per_K_mol_atoms": {"50 K": 5.5, "100 K": 12.7, "200 K": 20.0, "298 K": 22.5, "600 K": 24.3, "1000 K": 24.7}, "isochoric_specific_heat_at_298_K_J_per_g_K": 0.366, "mean_on_site_force_constant_N_per_m": {"Ga": 162, "As": 196, "P": 189}, "rms_displacement_along_one_axis_at_298_K_Å": {"Ga": 0.087, "As": 0.082, "P": 0.08}, "rms_displacement_along_one_axis_at_0_K_Å": {"Ga": 0.042, "As": 0.039, "P": 0.047}, "rms_displacement_by_axis_at_298_K_Å": {"Ga": {"c": 0.087, "perpendicular to c": 0.087}, "As": {"c": 0.08, "perpendicular to c": 0.082}, "P": {"c": 0.081, "perpendicular to c": 0.08}}}, "structure": {"cell": {"a": 3.93, "c": 19.261}, "sites": [["Ga", "3a", 0, 0, 0], ["Ga", "3a", 0, 0, 0.4952], ["As", "3a", 0, 0, 0.6224], ["P", "3a", 0, 0, 0.1226]], "relaxed_in": "r²SCAN", "starting_structure": "a calculated one from the Materials Project"}, "ground_state": {"method": "r²SCAN", "program": "dft", "energy_above_hull_meV_per_atom": 10, "magnetic_order": "none"}, "notes_on_the_results": {"notes": ["The zone's boundary is listed only where a wave doubles the cell. The softest mode there has 51% of its kinetic energy on Ga and 49% on As, and moves the atoms mostly perpendicular to c.", "The remaining notes are on the crystal's structure and ground state.", "Another structure of this formula, one from Alexandria in space group I-42d, lies 6 meV per atom below the crystal."]}, "run_times": {"this_property": ["r²SCAN single point, 29 runs: from 8 s (4 atoms, 256 k-points) to 22 s (8 atoms, 128 k-points) on 4 vCPUs (AMD EPYC), summing to 7.8 min.", "r²SCAN single point, 29 runs (16 atoms, 64 k-points): 9 to 16 s each on 16 vCPUs, summing to 5.9 min.", "r²SCAN DFPT permittivity and Born charges with their ground state (4 atoms, 256 k-points, 864-point k-mesh for the density and further k-points of its own for the field's response): 62 s on 4 vCPUs (AMD EPYC).", "phonopy, phonon spectrum and thermal properties from given force constants (4 atoms): 3 s on 4 vCPUs (AMD EPYC).", "phonopy, phonon density of states from given force constants (4 atoms): 2 s on 4 vCPUs (AMD EPYC).", "phonopy, phonon dispersion from given force constants (4 atoms): 2 s on 4 vCPUs (AMD EPYC).", "Together these used 2.2 vCPU-hours."]}}